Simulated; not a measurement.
{"formula": "Li7Sn3", "space_group": "P2_1/m", "property": "optical response and colour of a metal", "method": {"name": "r²SCAN", "program": "dft", "known_error": "In our tests on 21 metals, its reflectance near 633 nm missed the measured one by 4 percentage points in the median, but by 19 to 28 in copper, TiN and AuAl₂, and in an earlier test by 38 in VN."}, "notes": ["The spectrum is that of independent particles, without local fields or spin–orbit coupling. The free electrons' damping isn't calculated, but taken as 0.1 eV. The transitions between bands are smeared by 0.1 eV, and their lifetimes, which would smooth peaks and dips, are left out.", "A reflectance is a flat surface's at normal incidence, and the colour is that of its mirror reflection in daylight. They and ε are means over polarisations. The film is free-standing and has that mean ε, and the sunlight is AM1.5G. The sphere is far smaller than the wavelength, and a value for a range is a mean over photon energy. The dip is the lowest clear local minimum from 390 to 750 nm, and its place is only rough.", "The lowest plasmon is taken as the first energy at which ε₁ rises through zero with an ε₂ under 2, or under 5 if that zero is sharp. The strongest peak of energy loss can lie far higher. Over 8 eV ε₁ often grazes zero, so the plasmon can be many eV wide, and another zero could have counted. Its energy hasn't been tested against measurement."], "structure": {"cell": {"a": 8.52, "b": 4.726, "c": 9.409, "beta": 106.06}, "sites": [["Li", "2e", 0.0041, 0.25, 0.3779], ["Li", "2e", 0.1858, 0.25, 0.1648], ["Li", "2e", 0.2026, 0.25, 0.6801], ["Li", "2e", 0.4005, 0.25, 0.9852], ["Li", "2e", 0.3994, 0.25, 0.4644], ["Li", "2e", 0.6042, 0.25, 0.2756], ["Li", "2e", 0.9936, 0.25, 0.8705], ["Sn", "2e", 0.5975, 0.25, 0.7745], ["Sn", "2e", 0.8026, 0.25, 0.5681], ["Sn", "2e", 0.8036, 0.25, 0.0827]], "relaxed_in": "r²SCAN", "starting_structure": "a measured one from the Crystallography Open Database"}, "values": {"unscreened_plasma_energy_of_free_electrons_eV": 3.3, "least_unscreened_plasma_energy_over_polarisations_eV": 2.63, "polarisation_of_plasmon_and_onset": "in the direction in which the crystal conducts best", "lowest_plasmon_eV": 12.69, "interband_onset_eV": null, "reflectance_percent": {"450 nm": 45, "550 nm": 44, "633 nm": 43, "650 nm": 43}, "permittivity_at_633_nm": {"ε1": 4.8, "ε2": 15}, "dip_in_reflectance": {"wavelength_nm": 700, "reflectance_percent": 42}, "interband_ε2": {"0.5 eV": 14, "0.75 eV": 12, "1 eV": 18, "1.25 eV": 20, "1.5 eV": 17, "2 eV": 15, "3 eV": 19, "5 eV": 5.2}, "colour_CIELAB": {"L*": 72, "a*": 1, "b*": -2, "C*": 2}, "sunlight_absorbed_by_an_opaque_piece_percent": 52, "daylight_through_a_10_nm_film_percent": 30, "width_of_hyperbolic_range_eV": 0.0, "absorption_of_a_small_sphere_in_water_um2_per_um3": {"400 to 700 nm": 11, "700 to 1350 nm": 7.0}, "mean_interband_ε2_from_800_to_2500_nm": 16}, "ground_state": {"method": "r²SCAN", "program": "dft", "energy_above_hull_meV_per_atom": 0, "magnetic_order": "none"}, "notes_on_the_results": {"notes": ["The free electrons' plasma energy is 3.30 eV (3.7 along b, 3.4 along c and 2.6 perpendicular to the bc plane). The plasmon is given for light polarised in the direction in which the crystal conducts best. That polarisation's ε₁ first rises through zero at 0.85 eV, but with an ε₂ of 11 that is too damped to count as a plasmon. The lowest zero that is sharp, or has little loss, is the plasmon at 12.69 eV.", "Up to 8 eV, the mean ε₂ of the transitions between bands has local peaks of 20 at 1.2 eV and 19 at 3.1 eV. For light polarised in the direction in which the crystal conducts best, the ε₂ of the transitions between bands is already over 1 at 0.3 eV, the lowest energy that is looked at, so no onset is given. A clear window, in which it stays under 1 just above the plasmon, is looked for only where the plasmon lies under 5 eV.", "At 633 nm, by axis, ε is −1.1 + 22i nearly perpendicular to the ab plane, 7.0 + 5.0i along b and 8.6 + 18i at 7° from a. Depending on the polarisation, the reflectance runs from 26 to 56%, a contrast of 29 points by the unrounded values.", "Between 0.5 and 5 eV, a small sphere of it in water absorbs with its most prominent peak at 1.50 eV, where its cross-section for each volume is 10 μm² per μm³ and ε is −0.59 + 6.5i for the polarisation that absorbs most. By 5 eV that cross-section has risen further, to 88. The sphere's plasmon needs ε₁ near −3.5 and a small ε₂.", "From 1.73 eV to 2.57 eV, ε₁ is negative for one polarisation and positive for another, and that is the widest of several such stretches. But to count as hyperbolic it has to be larger in size than ε₂ in both, and no such range is 0.05 eV wide. Within that stretch it comes nearest at 2.12 eV, where ε is −1.1 + 20i at 7° from c and 8.3 + 6.2i along b."]}, "run_times": {"this_property": ["r²SCAN single point with independent-particle optics (20 atoms, 168 k-points, 106 empty bands): 37 min on 16 vCPUs (AMD EPYC)."]}}